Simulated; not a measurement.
{"formula": "SrPdSb2", "space_group": "Cmcm", "property": "surface energy and work function", "of": {"face": "(0 0 1)", "termination": "SrPdSb2, with SrPdSb2 at 2.49 Å beneath it as cut"}, "method": {"name": "r²SCAN+rVV10 on a slab", "program": "dft", "known_error": "In our r²SCAN tests, work functions were 0.2 eV too low on average and up to 0.7 (37 faces of 16 crystals), and five elements' mean surface energies within 21% of measurement; compounds' are untested."}, "notes": ["The surface stress is rough: in our test on one face of a metal, it went from 0.8 to 1.9 N/m with the mesh and the thickness.", "The cut breaks 14.1 Sr–Sb (3.62 to 3.69 Å), 9.4 Sr–Pd (3.68 Å), 4.7 Pd–Sb (2.75 Å) and 2.3 Sb–Sb (2.88 Å) bonds per nm², for the two new faces together.", "The slab is bare and stoichiometric. A learned potential (PET-OMat) chose its cut and starting positions, from which r²SCAN+rVV10 relaxed it. A reconstruction may have been missed, and no other thickness was tried.", "The values leave out spin–orbit coupling."], "structure": {"cell": {"a": 4.649, "b": 18.367, "c": 4.981}, "sites": [["Sr", "4c", 0, 0.1063, 0.25], ["Pd", "4c", 0, 0.3179, 0.25], ["Sb", "4c", 0, 0.4608, 0.25], ["Sb", "4c", 0, 0.7456, 0.25]], "relaxed_in": "r²SCAN+rVV10", "starting_structure": "a calculated one from the Alexandria database", "slab": {"atoms": 24, "thickness_A": 14.9, "surface_cell": {"a": 4.65, "b": 9.47, "gamma": 104.2}}}, "values": {"surface_energy_J_per_m2": 0.67, "work_function_eV": 4.01, "tensile_surface_stress_averaged_over_directions_N_per_m": 0.9, "outer_atoms_move_out_from_slab_middle_A": {"Sr": -0.25, "Pd": -0.35, "Sb": {"least": -0.07, "greatest": 0.13}}}, "ground_state": {"method": "r²SCAN+rVV10", "program": "dft", "energy_above_hull_meV_per_atom": 18, "magnetic_order": "none"}, "run_times": {"this_property": ["The learned potential PET-OMat, first guess at the structure, which DFT may not use (8 atoms): 11 s on 4 vCPUs (Intel Xeon).", "The learned potential PET-OMat, screening and relaxations of candidate slabs, 3 runs (at most 112 atoms): from 31 s (1 face) to 3.6 min (14 faces) on 16 vCPUs (Intel Xeon), summing to 4.7 min.", "r²SCAN+rVV10 relaxation in a fixed cell, 3 runs (cell with vacuum, 6 steps): from 77 s (32 atoms, 24 k-points) to 1.8 min (24 atoms, 32 k-points) on 16 vCPUs, summing to 4.6 min.", "r²SCAN+rVV10 single point, 6 runs: from 20 s (8 atoms, 1,008 k-points) to 2.1 min (32 atoms, 48 k-points, cell with vacuum) on 16 vCPUs, summing to 6.7 min.", "Together these used 4.3 vCPU-hours.", "These runs were for 3 cuts of its faces together."]}}